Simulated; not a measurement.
{"formula": "LaVO4", "space_group": "P2_1/c", "property": "the electronic and static permittivities, Born charges and optical vibrations at Γ", "method": {"name": "a repeat of the dielectric response, starting from the crystal as relaxed in r²SCAN", "program": "VASP 6.6.1", "the_first_calculation_was_run_in": "r²SCAN", "as_run": ["Permittivity: no result. VASP's energy converged, but its forces still moved by over 0.0005 eV/Å between restarts, which our script counted as an unconverged SCF. That test of ours is probably too strict here. The ions' part of the permittivity wasn't repeated. The repeat of the vibrations gave nothing."], "the_first_calculation_in_general": "Perturbation theory gives the electronic permittivity and, except in most magnets, the Born charges. Where it can't take the ground state's functional, another stands in. Harmonic vibrations give the ions' part. Against measurements, r²SCAN's electronic permittivity was typically 5% off (HSE06's 2%), at worst 31% high or 66% low, and the top frequency 3%. Across 120 crystals, r²SCAN's static permittivity was typically 4% off below 20, and 21% above. Our DFT code gives the electrons' response and force constants. A repeat uses VASP. Our own scripts take slopes where runs give only forces or Berry phases, impose symmetry and sum rules, find the modes, and apply Gonze and Lee's formulas."}, "values": {}, "structure": {"cell": {"a": 6.724, "b": 7.29, "c": 8.4, "beta": 125.73}, "sites": [["La", "4e", 0.1756, 0.1564, 0.2781], ["V", "4e", 0.3138, 0.6649, 0.1988], ["O", "4e", 0.1116, 0.6562, 0.6141], ["O", "4e", 0.1814, 0.0016, 0.7541], ["O", "4e", 0.3424, 0.6054, 0.0181], ["O", "4e", 0.391, 0.2202, 0.1183]], "relaxed_in": "r²SCAN", "starting_structure": "a measured one from the Crystallography Open Database"}, "notes_on_the_results": {"notes": ["Permittivity: no result. VASP's energy converged, but its forces still moved by over 0.0005 eV/Å between restarts, which our script counted as an unconverged SCF. That test of ours is probably too strict here. The ions' part of the permittivity wasn't repeated. The repeat of the vibrations gave nothing."]}, "run_times": {"this_calculation": ["VASP, r²SCAN forces in one displaced cell for Γ phonons, 8 runs (24 atoms, 36 k-points): 10 to 18 min each on 16 vCPUs, summing to 2.0 h.", "VASP, r²SCAN forces in one displaced cell for Γ phonons, with its SCF unconverged (24 atoms, 36 k-points): 18 min on 16 vCPUs (Intel Xeon).", "Together these used 37 vCPU-hours."]}}